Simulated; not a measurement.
{"formula": "Al2CS", "space_group": "I-42d", "property": "point defect", "of": {"defect": "Er on Al's site"}, "method": {"name": "HSE06 supercell at one k-point, with the atoms held where r²SCAN left them after a search in PBEsol, and corrected for its size, with the 4f electrons of Er held in the core, as many as Er³⁺ has", "program": "VASP 6.6.1, with our DFT code for the band gap and the permittivities, and pydefect 0.10.1 for the correction", "known_error": "This sort of defect wasn't checked systematically, but donors' levels deeper than 0.1 eV were 0.3 eV from measured ones on average, and anion vacancies' 0.5 eV; any level at which the 4f shell of Er gains or loses an electron is missing, and so is any charge that needs one."}, "notes": ["Charges from +2 to −2 were calculated, in a supercell of 64 atoms whose images lie 10.0 Å apart. There, at one mean-value k-point, away from Γ, VASP relaxed 16 defect structures with PBEsol, and then, with r²SCAN, the best at each charge that the defect held. A relaxation stops, often at its first step in the second functional, once it is predicted to gain under 4 meV more in the first or 8 meV in the second, and that gain is counted. One that runs out of steps may have up to 50 meV left. The size correction (after Kumagai and Oba) uses a static permittivity of 8.9 to 10.4 by axis.", "The 4f electrons of Er are held in the core, so any band edge, level or trapping that they would bring is left out.", "An electron that might trap itself beside it wasn't sought. Only the nearest neighbours are listed, so longer bonds may be left out.", "The remaining notes are on the crystal's structure and ground state.", "The gap in r²SCAN is typically 20 to 30% too narrow, by our tests."], "caution": "Some of these results are doubtful; see the notes after them.", "structure": {"cell": {"a": 5.015, "c": 9.68}, "sites": [["Al", "8d", 0.1762, 0.25, 0.125], ["C", "4a", 0, 0, 0], ["S", "4b", 0, 0, 0.5]], "relaxed_in": "r²SCAN", "starting_structure": "a calculated one from the Open Quantum Materials Database"}, "values": {"host_band_gap_eV": 2.52, "stable_charges": [1, 0], "transition_levels": [{"charges": "+1/0", "above_valence_band_eV": 0.66, "below_conduction_band_eV": 1.86}]}, "ground_state": {"method": "r²SCAN", "program": "our DFT code", "energy_above_hull_meV_per_atom": 0, "magnetic_order": "none"}, "notes_on_the_results": {"notes": ["VASP then ran HSE06 on four of the defect's structures and on the perfect cell, with the atoms held. Those are the states that were stable in r²SCAN or might become so, and the hybrid hasn't tested any other charge. The valence-band top is the perfect cell's highest level, moved by r²SCAN's step from its k-point to the true top, and the gap of 2.5 eV is HSE06's by our DFT code.", "As the Fermi level rises through the gap, the defect's charge goes from +1 to 0. (+1/0) lies 0.66 eV above the valence-band top and 1.86 eV below the conduction-band bottom. No negative state was found to be stable in the gap.", "Counting from the valence-band top, the study from r²SCAN's energies, in the same gap, has (+2/+1) at 0.19 eV; (+1/0) at 0.88 eV.", "At a charge of 0, it has 2 C at 2.23 Å and 2 S at 2.54 Å, where Al had 2 C at 1.95 Å and 2 S at 2.38 Å. At a charge of +1, with one unpaired electron and 84% of the atoms' spin on one Er and two C, it has 2 C at 2.22 Å and 2 S at 2.59 Å, where Al had 2 C at 1.95 Å and 2 S at 2.38 Å.", "HSE06 often makes so wide a gap too narrow, by a few tenths of an eV or, in the widest, by over 2 eV, so levels may lie further from one edge or both than is given, and one just inside the true gap may be missed."]}, "run_times": {"this_property": ["Our DFT code, r²SCAN single point (8 atoms, 75 k-points): 3 s on 4 vCPUs (AMD EPYC 9R45).", "Our DFT code, HSE06 single point with band energies (8 atoms, 75 k-points, bands at 2 k-points): 16 s on 16 vCPUs (Intel Xeon).", "Our DFT code, r²SCAN single point with band energies (8 atoms, 147 k-points, bands at 4 k-points): 3 s on 4 vCPUs (AMD EPYC 9R45).", "Our DFT code, r²SCAN DFPT Γ-point phonons, permittivity and Born charges with their ground state (8 atoms, 128 k-points, further k-points of its own for the field's response): 12 s on 16 vCPUs (Intel Xeon).", "pydefect, finite-size charge corrections, 22 runs: 2 to 3 s each on 4 vCPUs, summing to 58 s.", "Its runs, timed or not, include those on the perfect crystal, and the semilocal search for the defect's structures."]}}